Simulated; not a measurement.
{"formula": "Sn3Te", "space_group": "P4/mmm", "property": "optical response and colour of a metal", "method": {"name": "r²SCAN+rVV10", "program": "dft", "known_error": "In our tests on 21 metals, its reflectance near 633 nm missed the measured one by 4 percentage points in the median, but by 19 to 28 in copper, TiN and AuAl₂, and in an earlier test by 38 in VN."}, "notes": ["The spectrum is that of independent particles, without local fields or spin–orbit coupling. The free electrons' damping isn't calculated, but taken as 0.1 eV. The transitions between bands are smeared by 0.1 eV, and their lifetimes, which would smooth peaks and dips, are left out.", "A reflectance is a flat surface's at normal incidence, and the colour is that of its mirror reflection in daylight. They and ε are means over polarisations. The film is free-standing and has that mean ε, and the sunlight is AM1.5G. The sphere is far smaller than the wavelength, and a value for a range is a mean over photon energy.", "The lowest plasmon is taken as the first energy at which ε₁ rises through zero with an ε₂ under 2, or under 5 if that zero is sharp. The strongest peak of energy loss can lie far higher. Over 8 eV ε₁ often grazes zero, so the plasmon can be many eV wide, and another zero could have counted. Its energy hasn't been tested against measurement."], "structure": {"cell": {"a": 4.361, "c": 6.198}, "sites": [["Sn", "1a", 0, 0, 0], ["Sn", "1b", 0, 0, 0.5], ["Sn", "1c", 0.5, 0.5, 0], ["Te", "1d", 0.5, 0.5, 0.5]], "relaxed_in": "r²SCAN+rVV10", "starting_structure": "a calculated one from the Alexandria database"}, "values": {"unscreened_plasma_energy_of_free_electrons_eV": 6.58, "least_unscreened_plasma_energy_over_polarisations_eV": 6.4, "polarisation_of_plasmon_and_onset": "none, as they are those of the mean ε", "lowest_plasmon_eV": 14.58, "interband_onset_eV": null, "reflectance_percent": {"450 nm": 80, "550 nm": 79, "633 nm": 78, "650 nm": 76}, "permittivity_at_633_nm": {"ε1": -29, "ε2": 39}, "interband_ε2": {"0.5 eV": 71, "0.75 eV": 48, "1 eV": 39, "1.25 eV": 40, "1.5 eV": 51, "2 eV": 35, "3 eV": 8.3, "5 eV": 3.5}, "plasmonic_quality_−ε1/ε2_at_633_nm": 0.74, "colour_CIELAB": {"L*": 91, "a*": 0, "b*": -1, "C*": 1}, "sunlight_absorbed_by_an_opaque_piece_percent": 24, "daylight_through_a_10_nm_film_percent": 12, "width_of_hyperbolic_range_eV": 0.0, "absorption_of_a_small_sphere_in_water_um2_per_um3": {"400 to 700 nm": 7.3, "700 to 1350 nm": 3.0}, "mean_interband_ε2_from_800_to_2500_nm": 47}, "ground_state": {"method": "r²SCAN+rVV10", "program": "dft", "energy_above_hull_meV_per_atom": 67, "magnetic_order": "none"}, "notes_on_the_results": {"notes": ["The free electrons' plasma energy is 6.58 eV (6.4 across c and 6.9 along c). With the transitions between bands, the lowest plasmon lies at 14.58 eV, where the mean ε₁ rises through zero and ε₂, with the free electrons' part, is 0.23.", "Up to 8 eV, the mean ε₂ of the transitions between bands has local peaks of 76 at 0.4 eV, 52 at 1.5 eV and 5.5 at 5.8 eV. It is already over 1 at 0.3 eV, the lowest energy that is looked at, so no onset is given. A clear window, in which it stays under 1 just above the plasmon, is looked for only where the plasmon lies under 5 eV.", "At 633 nm, depending on the polarisation, it reflects 79% across c and 74% along c, a contrast of 6 points by the unrounded values.", "Between 0.5 and 5 eV, a small sphere of it in water absorbs with its most prominent peak at 4.52 eV, where its cross-section for each volume is 187 μm² per μm³ and ε is −3.3 + 2.1i for the polarisation that absorbs most. The sphere's plasmon needs ε₁ near −3.5 and a small ε₂.", "From 1.38 eV to 1.56 eV, ε₁ is negative for one polarisation and positive for another, and that is the widest of several such stretches. But to count as hyperbolic it has to be larger in size than ε₂ in both, and no such range is 0.05 eV wide. Within that stretch it comes nearest at 1.48 eV, where ε is −17 + 61i across c and 3.5 + 38i along c."]}, "run_times": {"this_property": ["r²SCAN+rVV10 single point with independent-particle optics (4 atoms, 490 k-points, 33 empty bands): 6.6 min on 4 vCPUs (AMD EPYC)."]}}